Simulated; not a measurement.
{"formula": "VRh3", "space_group": "Pm-3m", "property": "electron–phonon coupling and superconductivity", "method": {"name": "Harmonic phonons and their coupling to the electrons by linear response in r²SCAN, without spin–orbit coupling, and then the isotropic Eliashberg equations, with an assumed μ* of 0.13, the conventional value (arXiv:cond-mat/9604124), which we take at the phonons' root mean square energy", "program": "dft", "known_error": "In our tests on 39 superconductors it gave 0.3 to 5.5 times the measured transition temperature, and typically 1.3 times, on 20 its λ was typically 1.5 times the value inferred from experiment, and a few metals that hardly superconduct, or don't, got transitions of up to 12 K."}, "notes": ["The mesh of phonons stands for a supercell 13 Å wide. The electrons' smearing of 0.4 eV, with which the phonons were calculated, can hide a weak charge-density wave. For the sums over the Fermi surface, the phonons and their coupling were interpolated onto a much denser mesh.", "A transition temperature of zero means that none was found down to 0.1 K.", "The remaining notes are on the crystal's structure and ground state.", "A real form can lie above another if it is made at high pressure or temperature. DFT can also misrank two forms, as r²SCAN puts rutile above anatase, and hcp Co above bcc."], "caution": "The crystal's structure or ground state is in some doubt; see the notes after the results.", "values": {"electron_phonon_coupling_lambda": 0.29, "lambda_by_the_element_that_moves": {"V": 0.06, "Rh": 0.23}, "three_lowest_branches_share_of_lambda_percent": 27, "most_strongly_coupled_share_of_the_zone_that_gives_half_of_lambda_percent": 44, "superconducting_temperature_K": 0.0, "superconducting_temperature_at_other_mu_star_K": {"0.10": 0, "0.16": 0}, "superconducting_temperature_anisotropic_K": 0.0, "sommerfeld_coefficient_with_phonon_enhancement_mJ_per_K2_per_mol_of_formula_units": 6.1, "states_of_both_spins_at_fermi_level_per_eV_per_atom": 0.5, "plasma_energy_eV": 5.7, "root_mean_square_fermi_speed_1e6_m_per_s": 0.57, "coupling_weighted_logarithmic_mean_phonon_energy_meV": 21, "coupling_weighted_root_mean_square_phonon_energy_meV": 22, "lambda_times_mean_square_phonon_energy_meV2": 150, "phonon_energy_below_which_half_of_lambda_lies_meV": 22, "highest_phonon_energy_meV": 35}, "structure": {"cell": {"a": 3.774}, "sites": [["V", "1a", 0, 0, 0], ["Rh", "3c", 0, 0.5, 0.5]], "relaxed_in": "r²SCAN", "starting_structure": "a measured one from the Crystallography Open Database"}, "ground_state": {"method": "r²SCAN", "program": "dft", "energy_above_hull_meV_per_atom": 9, "magnetic_order": "none"}, "notes_on_the_results": {"notes": ["With an eighth of the points on the mesh for the Fermi surface, λ comes out within 1%. The full mesh's density of states is within 3% of the converged one. The phonons' own mesh wasn't refined.", "The remaining notes are on the crystal's structure and ground state.", "The crystal lies 9 meV per atom above another structure of this formula, one from the Materials Project in space group P6_3/mmc."]}, "run_times": {"this_property": ["r²SCAN single point (4 atoms, 256 k-points): 4 s on 4 vCPUs (Intel Xeon Platinum 8488C).", "r²SCAN relaxation, 2 runs (4 atoms, 4 steps): 3 s (686 k-points) and 12 s (4,000 k-points) on 4 vCPUs (Intel Xeon 6975P-C).", "r²SCAN DFPT electron–phonon coupling with its ground state, Boltzmann resistivity and Eliashberg equations (4 atoms, 864 k-points, 32-point q-mesh, 16,384-point fine k- and q-mesh): 8.7 min on 16 vCPUs (AMD EPYC).", "Together these used 2.3 vCPU-hours."]}}